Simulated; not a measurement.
{"formula": "La2Au17", "space_group": "R-3m", "property": "relaxed structure and formation energy", "method": {"name": "r²SCAN", "program": "dft", "known_error": "On alloys and other crystals with few anions or none in our tests, it missed measured formation enthalpies by 0.05 eV per atom and volumes by 1.5% on average. Its competing phases and elements may have used any of our builds. Put on one zero, their energies agreed within 0.13 meV per atom in nine of ten, but about one magnetic run in fifty ended in another state."}, "notes": ["A learned potential took the relaxation's first steps, and DFT finished it. No distortion of lower symmetry was looked for, except any that an order of spins or orbitals brings, so the crystal may be unstable against one.", "The values with spin–orbit coupling rest on a further run, with no atom moved. All the others leave it out.", "The hull is built from a list of measured and predicted phases of these elements, in the same method. Most of those were relaxed by a learned potential and then loosely by DFT, which in a few left the potential's cell as it was.", "In our tests the cohesive energies of 22 transition metals missed by 0.4 eV per atom on average, and a compound carries its elements' errors in proportion.", "The states at the Fermi level are averaged over about 0.1 eV.", "A label such as Au1 counts that element's sites, in the structure's order.", "The formation energy is relative to double hcp La and fcc Au.", "Our list of phases has no other structure of this formula, so none was compared."], "structure": {"cell": {"a": 9.594, "c": 14.188}, "sites": [["La", "6c", 0, 0, 0.337], ["Au", "6c", 0, 0, 0.1029], ["Au", "9d", 0.5, 0, 0.5], ["Au", "18f", 0.3024, 0, 0], ["Au", "18h", 0.1613, 0.8387, 0.4817]], "relaxed_in": "r²SCAN", "before_relaxation": {"source": "a calculated one from the Alexandria database", "space_group": "R-3m", "cell": {"a": 9.675, "c": 14.349}, "sites": [["La", "6c", 0, 0, 0.3352], ["Au", "6c", 0, 0, 0.1023], ["Au", "9d", 0.5, 0, 0.5], ["Au", "18f", 0.304, 0, 0], ["Au", "18h", 0.1618, 0.8382, 0.4829]]}}, "values": {"formation_energy_eV_per_atom": -0.33, "energy_above_hull_meV_per_atom": 26, "cohesive_energy_eV_per_atom": 3.81, "band_gap_eV": 0.0, "states_at_fermi_level_per_eV_per_atom": 0.4, "unenhanced_sommerfeld_coefficient_mJ_per_K2_per_mol_of_atoms": 0.94, "density_g_per_cm3": 15.97, "volume_Å3_per_atom": 19.84, "magnetic_order": "none", "formation_energy_with_spin_orbit_eV_per_atom": -0.335, "band_gap_with_spin_orbit_eV": 0.0, "states_at_fermi_level_with_spin_orbit_per_eV_per_atom": 0.41, "dimensions_of_bonding": 3, "is_polar": false, "nearest_neighbours_Å": {"Au–Au": 2.73, "La–Au": 3.32}, "neighbours": {"La": "19 Au at 3.32 to 3.72 Å", "Au1": "13 Au at 2.91 to 3.25 Å and 1 La at 3.32 Å", "Au2": "10 Au (4 at 2.79, 4 at 2.83 and 2 at 2.91 Å) and 2 La at 3.68 Å [icosahedron]", "Au3": "10 Au at 2.79 to 3.25 Å and 2 La at 3.36 Å", "Au4": "9 Au at 2.73 to 3.09 Å and 3 La (1 at 3.38, 1 at 3.58 and 1 at 3.72 Å)"}, "lowest_mixture_of_other_formulas": [{"formula": "LaAu6", "space_group": "C2/c", "share_of_atoms": 0.737, "formation_energy_eV_per_atom": -0.484, "structure_is_by_analogy": true}, {"formula": "Au", "share_of_atoms": 0.263}], "energy_above_that_mixture_meV_per_atom": 26}, "notes_on_the_results": {"notes": ["The relaxed crystal is itself among the listed phases, one from Alexandria.", "No lower state came from starting with parallel spins."]}, "run_times": {"relaxation_and_ground_state": ["The learned potential PET-MAD, first guess at the structure, which DFT may not use (19 atoms): 15 s on 4 vCPUs (AMD EPYC).", "r²SCAN single point (19 atoms, 32 k-points, spin-polarised): 8 s on 16 vCPUs (AMD EPYC).", "r²SCAN single point, 4 runs (19 atoms): from 13 s (108 k-points, light settings) to 42 s (256 k-points) on 4 vCPUs (Intel Xeon 6975P-C), summing to 1.9 min.", "r²SCAN relaxation (19 atoms, 108 k-points, 5 steps): 14 s on 16 vCPUs (AMD EPYC).", "r²SCAN relaxation (19 atoms, 256 k-points, 5 steps): 4 s on one H100 GPU.", "r²SCAN single point with band energies (19 atoms, 112 k-points, bands at 101 k-points): 26 s on 16 vCPUs (AMD EPYC).", "r²SCAN single point with density of states (19 atoms, 50 k-points, 400-point k-mesh for the density of states): 18 s on 4 vCPUs (AMD EPYC 9R45).", "r²SCAN+SOC single point with density of states (19 atoms, 50 k-points, 400-point k-mesh for the density of states): 5 s on one H100 GPU.", "Together these used 23 vCPU-minutes and 8 s of an H100."]}}